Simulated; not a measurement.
{"fragment": "CO", "formula": "CO", "covered_by": "acac*, 4 in the cell, or 2.3 a nm²", "abbreviations": {"acac": "acetylacetonate, C5H7O2"}, "face": "Mo(110)", "about": "Part of a network of reactions for the thermal atomic layer deposition of Mo on itself. The slab was cut from the crystal at rev-vdW-DF2's lattice (a = 3.149 Å), and is 6.7 Å thick, with its lowest 50% of atoms held. In rev-vdW-DF2's tests of this slab with Cl, CO and an adatom, a finer k-mesh than the energies' moved an energy of adsorption by up to 0.03 eV (1.5%), a wider cell (where the site was the same) by 0.02 eV (0.8%), and more held layers by 0.02 eV (0.9%), where the percentages are of those energies' mean size. ", "method": "Plane-wave PAW DFT in our DFT code. rev-vdW-DF2 made the structures and vibrations, from starts that learned potentials proposed, and r²SCAN+rVV10, optB88-vdW and RPBE are single points on those structures. optB88-vdW is close kin to rev-vdW-DF2, so their agreement shows little. RPBE has no dispersion, so it binds large fragments too weakly, to the slab and to each other. A star marks what is adsorbed. Energies are electronic, with no zero-point energy unless they say so. PET-MAD ran with D3 dispersion. The slab is Mo100, with its lowest 50 atoms held, in a cell of 1.75 nm² by 25 Å, with a dipole correction. Its k-mesh is 2×2 shifted for structures and 3×3 for energies, which are extrapolated from a Gaussian smearing of 0.2 eV. Each energy had a search for lower electronic states. rev-vdW-DF2's also tested for a magnet, and the other methods have spin only where it found one. In a bond or a structure the slab's atoms are marked (s) and the layer's (l), and z is from the slab's highest atom under the layer alone. Atoms count as bonded within 1.22 times the sum of their covalent radii plus 0.1 Å, and hollows of different stacking aren't told apart. Wavenumbers are with the slab held still, so by the reduced mass the stretch of a bond to one of its atoms is too low, by up to about half where that atom is much the lighter. The layer is held still too, so the stretch of a heavy atom's bond to one of its light atoms can be several times too low. The layer's copies are spectators, and whatever the equation names is added to them. Every structure has that same count, which stay whole on the slab but are arranged anew, and its energy is taken against the layer alone, as its own search arranged it, which needn't be the lowest way. What is added can squeeze the spectators into the rest of a small cell, which can cost more than on a wide face at this coverage. Only a metal atom that is added, bare or in a complex, may bond to spectators, and not if one of its ligands is their like. Any other bond to one counts as another species, and so as another step. Whether such a layer would form, or last at a process's temperature, isn't tested here.", "the_layer_alone_in_rev-vdW-DF2": {"copies_by_their_bonds": {"C to 1 Mo (×2); C to 2 Mo; O to 2 Mo (×2)": 3, "C to 2 Mo (×3); O to 2 Mo; O to 3 Mo": 1}}, "known_errors": ["Against 9 binding energies of H, O and small molecules on Ru, Rh and Ir, derived from measurements, the mean absolute error was 0.33 eV (29% of the mean size) in rev-vdW-DF2, 0.49 (43%) in r²SCAN+rVV10, 0.33 (29%) in optB88-vdW and 0.29 (25%) in RPBE. In rev-vdW-DF2, all of them were too strong. RPBE's error is mostly that of NH₃ and two alkanes, which it binds too weakly or not at all. In rev-vdW-DF2, 7 differences between them of over 0.2 eV (0.61 on average) were 25% off, and 100% had the right sign. So rev-vdW-DF2 missed our pass mark (0.2 eV and 25%, with differences under 50% off and 85% right in sign). Trends between faces are barely tested. No measured case had a halogen, a precursor or a large ligand, or was on Mo or a compound.", "That check is of clean faces. Among spectators only two values were checked, water's binding among O on Ru and CO's barrier to burning among O on Rh (with 0.44 of a layer, against the measured 0.5), and the mean absolute error was 0.18 eV (20% of the mean size) in rev-vdW-DF2, 0.33 (37%) in r²SCAN+rVV10, 0.18 (21%) in optB88-vdW and 0.27 (30%) in RPBE. These are too few for a pass.", "A lower arrangement may exist. A fragment that is no step's reactant has seldom had such a start.", "Of 161 random states and tops on covered faces, a search twice as long from another seed found one lower by over 0.1 eV for 29 (18%), by 1.12 eV at most, and only a higher one for 25. It found one for 1 of the 2 that had none.", "In 14 random cases with no spin in the narrower cells, VASP's r²SCAN+rVV10 gave the saddles' heights over their two ends within 0.008 eV of this program's on average (1.0% of their mean size), and 0.04 eV at worst."], "search": "The learned potential PET-MAD relaxed 73 starts, and then 48 changes to the lowest. Some were set aside, as it left the surface (1 start). Another learned potential relaxed the lowest again. DFT relaxed 4 of the proposed structures.", "reaction": "CO(g) → CO*", "its_energy_eV": {"covered": {"rev-vdW-DF2": -2.01, "r²SCAN+rVV10": -2.29, "optB88-vdW": -1.85, "RPBE": -1.4, "range": "0.89 eV, 47% of their mean size (0.44 eV without RPBE)", "signs": "agree"}, "clean": {"rev-vdW-DF2": -1.97, "r²SCAN+rVV10": -2.17, "optB88-vdW": -1.91, "RPBE": -1.45}}, "rise_from_the_clean_face_eV": {"rev-vdW-DF2": -0.04, "r²SCAN+rVV10": -0.13, "optB88-vdW": 0.06, "RPBE": 0.05, "range": "0.19 eV, of values near zero (0.19 eV without RPBE)", "signs": "differ"}, "in_rev-vdW-DF2": {"bonded": "C to 2 Mo", "bonded_on_the_clean_face": "C to 2 Mo; O to 1 Mo", "bonds_to_the_slab_Å": {"C1–Mo(s)": [2.0, 2.5]}, "own_bonds_Å": {"C1–O2": 1.19}, "bader_charge_e": -0.68, "bader_charges_e": {"C1": 0.45, "O2": -1.14}, "work_function_eV": {"the_layer_alone": 3.74, "with_it": 3.8}, "wavenumbers_cm-1": "43 83 357 369 402 1723", "to_the_nearest_spectators_Å": ["O2–H(l) 2.77", "C1–H(l) 2.81", "O2–H(l) 3.17"], "structure_Å": "C1 0.00 0.00 1.66; O2 0.24 -0.52 2.71; Mo(s) 0.45 -1.69 -0.13; Mo(s) -0.55 0.93 -0.02; H(l) -2.22 0.47 3.49; H(l) 2.76 0.24 2.09; H(l) 1.96 -3.17 2.92"}, "notes": ["Some of the clean face's values are from a cell of another width."], "run_times": ["a search for a fragment's layers with the learned potential PET-MAD (212 atoms): 4,289 s on 16 vCPUs (AMD EPYC).", "anneals by molecular dynamics, and relaxations with a learned potential, and not DFT (156 atoms): 136 s on one shared H100.", "relaxations with a learned potential, and not DFT, 2 runs (156 to 158 atoms): 2 to 3 s each on one shared H100.", "rev-vdW-DF2 relaxation of a slab in our DFT code, 9 runs (156 to 158 atoms): 461 to 1,599 s each on 16 vCPUs (AMD EPYC, Intel Xeon).", "a run of our DFT code that needed more memory, 4 runs (156 to 158 atoms): 304 to 598 s each on 16 vCPUs (AMD EPYC, Intel Xeon).", "rev-vdW-DF2 single point on a slab in our DFT code, with a search for lower electronic states, 4 runs (156 to 158 atoms): 255 to 485 s each on 32 vCPUs (AMD EPYC, Intel Xeon).", "a search for a fragment's poses with the learned potential PET-MAD (102 atoms): 174 s on 16 vCPUs (Intel Xeon).", "a search for a fragment's poses among spectators with the learned potential PET-MAD (158 atoms): 838 s on 16 vCPUs (Intel Xeon).", "r²SCAN+rVV10 single point on a slab in our DFT code, with a search for lower electronic states, 2 runs (156 to 158 atoms): 309 to 420 s each on 16 vCPUs (AMD EPYC).", "optB88-vdW single point on a slab in our DFT code, with a search for lower electronic states, 2 runs (156 to 158 atoms): 179 to 370 s each on 16 vCPUs (AMD EPYC, Intel Xeon).", "RPBE single point on a slab in our DFT code, with a search for lower electronic states, 2 runs (156 to 158 atoms): 90 to 149 s each on 16 vCPUs (AMD EPYC).", "rev-vdW-DF2 single point on a slab in our DFT code, with a search for lower electronic states (156 atoms): 78 s on 16 vCPUs (AMD EPYC).", "rev-vdW-DF2 force constants of an adsorbate by finite differences in our DFT code (158 atoms): 705 s on 16 vCPUs (Intel Xeon)."]}